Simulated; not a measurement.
{"material": "amorphous SiO₂/largely crystalline HfO₂ with an oxide layer of 75% Rb and 25% Ge", "family": "dipole layers between amorphous silica and largely crystalline hafnia", "design": {"dopant": "Rb", "codopant": "Ge", "share": 25}, "added_cations_1e14_per_cm2": {"Ge": 1.81, "Rb": 5.44}, "method": "Learned potentials made this structure. NEP89 quenched the two films, and PET-MAD relaxed them, and then, with every mass set to 25 u, melted the middle of the stack at 5000 K, held it at 3200 K for 4.5 ps, cooled it to 1400 K in 9 ps and then to 100 K, and relaxed it. r²SCAN at 500 eV (PAW, Γ point, dipole correction) then relaxed it for up to 12 steps, towards 0.12 eV/Å. Atoms tagged 0 stayed where the potentials put them, and those tagged 2 moved as one body. The undoped stacks' and crystalline oxides' values were calculated beforehand in the DFT code, with the same PAW files. A threshold shift is the vacuum step of a blank, which is the same stack with a layer of HfO₂, less this stack's.", "check_against_measurements": "This method missed its check: for six elements, differences between mean shifts were 0.32 V off, where 0.25 was allowed and predicting no change gives 0.44. That supports a large change's direction, and not its size. The other quantities are unchecked. No measured shift was compared for Ge. No measured shift was compared for Rb.", "limits": "There is no silicon channel, gate metal or fixed charge, and the layer was put at the interface by hand. The potentials have no explicit long-range electrostatics. PET-MAD's energies favour large dipoles more than r²SCAN's do, so it probably exaggerates differences between layers. The slab's free faces can set its gap. The melt's height is fixed by an assumed volume for each oxide, which the added thickness mostly repeats.", "note": "This is one small glass. Its step scatters from glass to glass by 0.6 to 1.2 V, depending on the layer, so only the mean of many is a prediction. A state's shares are as the DFT code divides it among the atoms, and another division would give other shares.", "zero_of_the_shifts": "The blank only adds HfO₂ to HfO₂, which should shift nothing, yet its vacuum step lies 0.26 ± 0.05 V from that of the stack with no layer, for an unknown cause. So the zero of these shifts is unsure by about that much, and those from the blank were mostly more negative than the measured ones.", "threshold_shift_of_all_cells_V": {"mean": -1.638, "standard_error": 0.102, "cells": 123, "mean_from_the_stack_with_no_layer": -1.373}, "r2SCAN": {"vacuum_step_hafnia_less_silica_eV": 0.153, "slab_gap_eV": 3.585, "highest_filled_state_shares": {"Si": 0.0, "O": 0.96, "Hf": 0.04, "Ge": 0.0, "Rb": 0.0}, "lowest_empty_state_shares": {"Si": 0.12, "O": 0.64, "Hf": 0.04, "Ge": 0.1, "Rb": 0.1}, "threshold_shift_V": -1.115, "largest_force_left_eV_per_angstrom": 0.086, "dopants": {"Ge": {"effective_coordination_number": 3.97, "oxygen_bond_angstrom": 1.751, "share_of_its_oxygens_on_Si": 0.43, "share_of_its_oxygens_on_Hf": 0.43}, "Rb": {"effective_coordination_number": 6.28, "oxygen_bond_angstrom": 2.961, "share_of_its_oxygens_on_Si": 0.66, "share_of_its_oxygens_on_Hf": 0.53}}, "Si_O_Si_bridges": 43, "oxygens_on_one_Si": 11, "O_O_bonds": 0}, "structure_from_the_learned_potentials": {"cell_angstrom": [10.5, 10.5, 29.0], "elements": "Si O Si O O Si Si O Si O O O O Si O Si O O O O Si O Si O O Si Si Si O O O O Si O O Si O O O Si O O O Si O Si O O O O O O O Si Si O O O O O O O Si Si Si O Si O O Si O O Hf Hf Hf Hf Hf O O O Hf Hf O Hf Hf O O O O O O Hf O O O O O O Hf Hf O Hf O O O O O O Hf O O O Hf O Hf O Hf Hf O O O O O Hf O Hf O O O O O Hf Hf O Hf Hf O O O O O O O O Ge O O Rb Rb Rb O Rb Rb O O O O Ge Rb", "tags": "111100101001000000000101111000010101001010100010101100110001111111110011222122222111221121121212111112121112121222121121221212121221122121112122111111111111111", "positions_angstrom": [[7.987, 5.208, 8.51], [6.397, 7.458, 15.99], [0.868, 1.411, 11.033], [0.227, 1.333, 12.517], [0.617, 8.298, 5.552], [5.634, 7.336, 8.232], [5.658, 7.78, 17.421], [6.863, 6.361, 8.682], [0.413, 0.067, 13.517], [8.092, 10.269, 7.628], [0.619, 5.64, 5.687], [4.916, 7.849, 9.612], [3.835, 1.949, 5.061], [0.667, 4.243, 6.517], [4.625, 6.351, 7.406], [8.202, 0.136, 6.033], [4.425, 3.103, 7.303], [7.179, 9.641, 5.221], [0.771, 4.534, 8.116], [8.822, 2.155, 8.262], [4.677, 1.736, 8.141], [6.272, 9.105, 18.123], [8.435, 2.931, 6.895], [2.439, 8.809, 9.555], [8.027, 2.717, 11.719], [3.33, 9.382, 13.266], [4.038, 1.309, 10.842], [1.352, 7.004, 6.147], [7.817, 1.752, 5.91], [5.42, 7.312, 5.06], [9.778, 3.491, 6.195], [10.408, 8.004, 9.488], [3.579, 0.453, 5.704], [5.47, 1.956, 11.397], [2.006, 3.444, 6.085], [3.813, 8.806, 10.368], [9.753, 10.49, 5.553], [1.272, 7.04, 7.781], [3.691, 8.41, 11.963], [5.799, 8.831, 5.626], [4.429, 10.305, 10.397], [2.869, 7.014, 5.599], [2.509, 1.579, 11.379], [7.788, 0.97, 8.676], [6.238, 1.427, 8.465], [0.658, 9.84, 6.049], [8.373, 4.415, 9.875], [2.009, 0.063, 5.494], [9.275, 6.087, 8.145], [0.725, 9.852, 7.658], [7.759, 0.611, 10.254], [7.065, 0.42, 12.709], [3.978, 0.544, 7.282], [3.627, 3.347, 5.907], [0.757, 5.389, 11.92], [0.631, 0.082, 10.137], [5.976, 8.555, 7.219], [4.214, 4.76, 5.308], [7.401, 4.099, 7.418], [1.842, 9.924, 13.049], [2.071, 4.637, 12.354], [3.867, 2.122, 9.455], [9.23, 3.558, 10.977], [0.278, 6.238, 8.805], [7.053, 1.465, 11.478], [0.727, 5.764, 10.308], [0.884, 9.241, 9.178], [9.821, 4.538, 12.112], [4.566, 9.791, 5.143], [4.319, 6.324, 5.803], [10.49, 2.653, 10.418], [0.483, 6.706, 12.833], [6.838, 4.358, 22.408], [9.426, 2.605, 23.507], [4.175, 9.607, 23.5], [10.333, 2.547, 19.887], [9.428, 9.604, 23.504], [8.279, 0.858, 23.932], [5.429, 6.106, 21.924], [2.707, 6.107, 22.119], [1.592, 4.358, 22.411], [0.3, 5.833, 19.731], [1.36, 4.214, 20.207], [7.737, 9.777, 19.427], [9.425, 6.104, 23.506], [5.469, 4.361, 23.883], [7.152, 7.882, 20.32], [2.998, 0.59, 16.554], [0.219, 7.86, 23.873], [5.987, 6.43, 18.287], [1.466, 1.029, 20.251], [1.592, 7.858, 22.403], [9.502, 6.474, 15.719], [8.277, 4.358, 23.935], [7.957, 7.697, 13.764], [0.218, 4.353, 23.881], [6.461, 2.762, 17.858], [0.578, 1.982, 17.912], [10.07, 7.696, 14.242], [2.57, 9.144, 16.628], [2.595, 9.764, 18.782], [6.841, 7.853, 22.405], [9.408, 8.722, 19.046], [2.704, 2.61, 22.123], [6.687, 0.884, 20.238], [9.446, 0.692, 19.891], [3.962, 2.308, 19.099], [0.18, 2.6, 21.925], [2.526, 1.219, 18.405], [7.959, 6.104, 22.113], [1.081, 6.547, 18.035], [5.426, 2.616, 21.924], [6.842, 0.858, 22.405], [2.704, 9.608, 22.112], [10.108, 7.607, 17.248], [5.468, 0.859, 23.872], [6.937, 1.48, 16.516], [0.586, 9.629, 19.734], [8.278, 7.851, 23.932], [8.992, 9.082, 15.92], [7.954, 2.609, 22.118], [3.028, 7.861, 23.93], [0.566, 9.656, 17.514], [4.175, 2.609, 23.509], [1.2, 7.784, 20.344], [1.589, 0.857, 22.405], [4.057, 7.914, 17.197], [3.028, 0.856, 23.931], [9.319, 4.246, 19.829], [0.177, 9.609, 21.919], [5.469, 7.858, 23.876], [9.934, 0.71, 16.702], [5.778, 2.584, 19.715], [3.028, 4.361, 23.94], [4.177, 6.108, 23.509], [7.415, 6.04, 19.578], [5.428, 9.603, 21.916], [8.126, 0.345, 17.663], [9.049, 6.33, 18.538], [8.623, 2.046, 15.811], [0.184, 6.103, 21.926], [6.58, 4.341, 20.29], [0.218, 0.853, 23.879], [7.951, 9.605, 22.123], [7.468, 8.558, 15.179], [1.085, 8.088, 15.589], [4.286, 0.241, 13.112], [7.832, 4.656, 14.671], [3.277, 4.831, 9.644], [3.022, 6.133, 14.63], [3.564, 8.794, 14.708], [4.04, 7.806, 20.029], [2.571, 2.504, 14.223], [9.812, 9.468, 13.263], [6.483, 10.086, 15.212], [0.501, 0.647, 15.014], [5.737, 2.035, 14.845], [5.806, 0.592, 13.916], [8.193, 8.351, 11.077]]}, "structure_after_r2SCAN": {"cell_angstrom": [10.5, 10.5, 29.0], "elements": "Si O Si O O Si Si O Si O O O O Si O Si O O O O Si O Si O O Si Si Si O O O O Si O O Si O O O Si O O O Si O Si O O O O O O O Si Si O O O O O O O Si Si Si O Si O O Si O O Hf Hf Hf Hf Hf O O O Hf Hf O Hf Hf O O O O O O Hf O O O O O O Hf Hf O Hf O O O O O O Hf O O O Hf O Hf O Hf Hf O O O O O Hf O Hf O O O O O Hf Hf O Hf Hf O O O O O O O O Ge O O Rb Rb Rb O Rb Rb O O O O Ge Rb", "tags": "111100101001000000000101111000010101001010100010101100110001111111110011222122222111221121121212111112121112121222121121221212121221122121112122111111111111111", "positions_angstrom": [[7.968, 5.176, 8.549], [6.278, 6.835, 15.931], [0.772, 1.234, 11.131], [0.127, 1.0, 12.6], [0.617, 8.298, 5.552], [5.634, 7.336, 8.232], [5.526, 6.998, 17.392], [6.863, 6.361, 8.682], [0.33, -0.318, 13.554], [8.092, 10.269, 7.628], [0.619, 5.64, 5.687], [4.899, 7.812, 9.6], [3.835, 1.949, 5.061], [0.667, 4.243, 6.517], [4.625, 6.351, 7.406], [8.202, 0.136, 6.033], [4.425, 3.103, 7.303], [7.179, 9.641, 5.221], [0.771, 4.534, 8.116], [8.822, 2.155, 8.262], [4.677, 1.736, 8.141], [6.088, 8.302, 18.157], [8.435, 2.931, 6.895], [2.409, 8.746, 9.515], [7.9, 2.64, 11.779], [3.252, 9.011, 13.304], [3.95, 1.209, 10.847], [1.352, 7.004, 6.147], [7.817, 1.752, 5.91], [5.42, 7.312, 5.06], [9.778, 3.491, 6.195], [10.379, 7.934, 9.46], [3.579, 0.453, 5.704], [5.374, 1.798, 11.484], [2.006, 3.444, 6.085], [3.754, 8.707, 10.371], [9.753, 10.49, 5.553], [1.272, 7.04, 7.781], [3.593, 8.165, 11.903], [5.799, 8.831, 5.626], [4.359, 10.205, 10.436], [2.869, 7.014, 5.599], [2.427, 1.412, 11.399], [7.788, 0.97, 8.676], [6.238, 1.427, 8.465], [0.658, 9.84, 6.049], [8.298, 4.33, 9.903], [2.009, 0.063, 5.494], [9.266, 6.024, 8.18], [0.725, 9.852, 7.658], [7.715, 0.58, 10.25], [7.041, 0.235, 12.695], [3.978, 0.544, 7.282], [3.627, 3.347, 5.907], [0.772, 5.184, 11.879], [0.547, -0.042, 10.158], [5.976, 8.555, 7.219], [4.214, 4.76, 5.308], [7.401, 4.099, 7.418], [1.822, 9.701, 13.103], [2.039, 4.302, 12.186], [3.858, 2.058, 9.473], [9.127, 3.449, 11.023], [0.276, 6.219, 8.818], [6.972, 1.342, 11.518], [0.716, 5.713, 10.31], [0.856, 9.178, 9.162], [9.772, 4.452, 12.097], [4.566, 9.791, 5.143], [4.319, 6.324, 5.803], [10.357, 2.467, 10.54], [0.65, 6.444, 12.883], [6.564, 3.495, 22.466], [9.152, 1.742, 23.565], [3.901, 8.744, 23.558], [10.052, 1.738, 19.96], [9.154, 8.742, 23.562], [8.005, -0.005, 23.99], [5.155, 5.243, 21.982], [2.434, 5.244, 22.177], [1.318, 3.495, 22.469], [0.073, 5.014, 19.763], [1.075, 3.36, 20.242], [7.52, 8.953, 19.484], [9.151, 5.241, 23.564], [5.196, 3.498, 23.941], [6.96, 7.002, 20.344], [2.812, -0.11, 16.66], [-0.055, 6.997, 23.931], [5.889, 5.618, 18.194], [1.212, 0.182, 20.319], [1.318, 6.995, 22.461], [9.383, 5.866, 15.634], [8.004, 3.495, 23.993], [7.88, 7.229, 13.7], [-0.056, 3.49, 23.939], [6.249, 2.031, 18.006], [0.364, 1.223, 18.023], [9.99, 7.209, 14.262], [2.443, 8.443, 16.699], [2.435, 8.951, 18.834], [6.567, 6.99, 22.463], [9.198, 7.922, 19.039], [2.431, 1.747, 22.181], [6.432, 0.035, 20.285], [9.209, -0.147, 19.951], [3.712, 1.534, 19.194], [-0.094, 1.737, 21.983], [2.288, 0.432, 18.531], [7.686, 5.241, 22.171], [0.893, 5.75, 18.067], [5.152, 1.753, 21.981], [6.568, -0.005, 22.463], [2.431, 8.745, 22.169], [9.961, 6.836, 17.278], [5.194, -0.004, 23.93], [6.799, 0.834, 16.639], [0.362, 8.793, 19.796], [8.005, 6.988, 23.99], [8.882, 8.451, 15.921], [7.68, 1.746, 22.176], [2.754, 6.998, 23.988], [0.396, 8.912, 17.589], [3.902, 1.746, 23.567], [0.948, 6.934, 20.388], [1.315, -0.006, 22.463], [3.925, 7.124, 17.14], [2.754, -0.007, 23.988], [9.029, 3.452, 19.881], [-0.097, 8.746, 21.977], [5.195, 6.995, 23.934], [9.746, -0.032, 16.791], [5.522, 1.762, 19.834], [2.754, 3.498, 23.998], [3.903, 5.245, 23.567], [7.235, 5.17, 19.584], [5.154, 8.74, 21.974], [7.909, -0.419, 17.712], [8.878, 5.524, 18.536], [8.497, 1.426, 16.009], [-0.09, 5.24, 21.984], [6.311, 3.531, 20.351], [-0.055, -0.01, 23.937], [7.677, 8.742, 22.181], [7.348, 7.97, 15.164], [0.967, 7.444, 15.653], [4.276, -0.182, 13.21], [7.788, 3.949, 14.766], [3.291, 4.786, 9.682], [3.022, 5.595, 14.56], [3.406, 8.268, 14.685], [3.788, 6.826, 20.004], [2.554, 1.918, 14.576], [9.812, 9.012, 13.261], [6.424, 9.53, 15.154], [0.323, 0.135, 15.094], [5.676, 1.54, 14.966], [5.805, 0.164, 13.944], [8.185, 8.257, 11.128]]}, "run_times": ["melt and quench of 2 cells with the learned potential PET-MAD, 64 runs (159 atoms): 2,054 to 6,371 s each on 4 vCPUs (AMD EPYC, Intel Xeon).", "r²SCAN relaxation, 125 runs (159 atoms): 105 to 773 s each on 16 vCPUs (AMD EPYC, Intel Xeon).", "HSE06 single point, 4 runs (159 atoms): 440 to 1,208 s each on 16 vCPUs (AMD EPYC, Intel Xeon)."]}